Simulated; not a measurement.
{"formula": "Nb", "space_group": "Im-3m", "property": "dilute substitutional solute", "of": {"solute": "Y"}, "method": {"name": "r²SCAN supercell, relaxed in a fixed cell and corrected for its strain", "program": "dft", "known_error": "In pure non-magnetic metals, plain r²SCAN missed 22 measured heats of solution by 0.13 eV on average and up to 0.5, 32 changes of volume by 0.6 Å³ and up to 3.8, with transition metals' the worst, and 18 bindings with a vacancy by 0.07 eV and up to 0.2, and all three heats at saturation were 0.3 to 0.7 eV too high."}, "notes": ["One atom of Y took the place of one of Nb in a supercell of 54 atoms that repeats every 9.9 Å, and the atoms were relaxed in the fixed cell.", "No site between the atoms was calculated. Each relaxation kept its starting symmetry, so a lower form with less would have been missed. Zero-point motion and the entropy of vibrations are left out."], "values": {"replaces": "Nb", "heat_of_solution_from_its_element_eV": 1.64, "heat_of_solution_at_saturation_eV": 1.64, "change_of_volume_Å3_per_solute_atom": 9.3, "strongest_binding_with_a_neighbouring_vacancy_eV": 1.11}, "structure": {"cell": {"a": 3.302}, "sites": [["Nb", "2a", 0, 0, 0]], "relaxed_in": "r²SCAN", "starting_structure": "a measured one from the Crystallography Open Database"}, "ground_state": {"method": "r²SCAN", "program": "dft", "energy_above_hull_meV_per_atom": 0, "magnetic_order": "none"}, "notes_on_the_results": {"notes": ["Its heat of solution is 1.64 eV, counted from hcp Y (space group P6_3/mmc, ferromagnetic in r²SCAN, unlike the real metal; the moments lower it by about 40 meV per atom). None of the compounds of Y that were calculated would form first, so the heat at saturation is the same. The higher that is, the less dissolves.", "Relaxing moves the nearest atoms: 14 Nb by 0.02 to 0.12 Å outwards. By the cell's stress and the host's bulk modulus, each atom of Y would swell the crystal by 9.3 Å³, or 52% of a mean atom's volume. For the fixed cell's strain, 0.03 eV has been taken off its energy there. No moment was put on the solute.", "Its binding energy with a vacancy of Nb at 2.86 Å is 1.11 eV, so they attract. There the Y moves 0.87 Å towards the empty site, which is 30% of the way. With other neighbours it is 0.16 eV for Nb at 3.30 Å. Each is counted from the solute and the vacancy in cells of their own, with every cell corrected for its strain."]}, "run_times": {"this_property": ["Choice of a supercell: 4 s on 16 vCPUs (AMD EPYC).", "r²SCAN single point, 3 runs (1 atom, 6,912 k-points): 3 to 5 s each on 4 vCPUs (AMD EPYC), summing to 12 s.", "r²SCAN single point, 8 runs: from 23 s (53 atoms, 3×3×3 k-mesh, spin-polarised) to 93 s (53 atoms, 128 k-points) on 16 vCPUs (AMD EPYC), summing to 6.8 min.", "r²SCAN relaxation in a fixed cell, 8 runs (3×3×3 k-mesh): from 15 s (54 atoms, 4 steps) to 94 s (53 atoms, 10 steps) on 16 vCPUs (AMD EPYC), summing to 5.3 min.", "Together these used 3.3 vCPU-hours.", "Its runs, timed or not, include those on the perfect crystal, but not any shared ones behind its elements' energies and its competing phases."]}}